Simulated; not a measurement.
{"formula": "TiSe2", "space_group": "P-3m1", "property": "the electronic and static permittivities, Born charges and optical vibrations at Γ", "method": {"name": "the dielectric response, starting from the crystal as relaxed in PBE0", "program": "our DFT code", "as_run": ["Our DFT code calculated the response to a field and the vibrations at Γ by perturbation theory in PBE0, for the relaxed crystal."], "in_general": "Perturbation theory gives the electronic permittivity and, except in most magnets, the Born charges. Where it can't take the ground state's functional, another stands in. Harmonic vibrations give the ions' part. Against measurements, r²SCAN's electronic permittivity was typically 5% off (HSE06's 2%), at worst 31% high or 66% low, and the top frequency 3%. Across 120 crystals, r²SCAN's static permittivity was typically 4% off below 20, and 21% above. Our DFT code gives the electrons' response and force constants. A repeat uses VASP. Our own scripts take slopes where runs give only forces or Berry phases, impose symmetry and sum rules, find the modes, and apply Gonze and Lee's formulas."}, "notes": ["Our DFT code calculated the response to a field and the vibrations at Γ by perturbation theory in PBE0, for the relaxed crystal."], "caution": "Some of these results are doubtful; see the notes after them.", "values": {"electronic_permittivity": null, "static_permittivity": null, "refractive_index": null, "birefringence": null, "lowest_optical_vibration_at_Γ_in_cm⁻¹": null, "highest_vibration_at_Γ_without_the_longitudinal_shift_in_cm⁻¹": null, "highest_vibration_at_Γ_with_the_longitudinal_shift_in_cm⁻¹": null}, "structure": {"cell": {"a": 3.552, "c": 6.699}, "sites": [["Ti", "1a", 0, 0, 0], ["Se", "2d", "1/3", "2/3", 0.2253]], "relaxed_in": "PBE0", "starting_structure": "a measured one from the Crystallography Open Database"}, "notes_on_the_results": {"notes": ["This tool's values are printed only as calculated, and are too unsure to count as results. The response to a field didn't converge with the k-points of our usual mesh, nor with those of a finer one.", "Electronic permittivity ε∞, with the ions held: 18.07 in the plane of a and b and 4.71 along c, with a mean of 13.61. Well below the gap and above the vibrations, the mean gives a refractive index of 3.690, and the birefringence is 2.081, with the lower index for a field along c.", "Born charges in e, as means over directions: Ti +6.15 (principal values +1.18, +8.63 and +8.63), Se −3.07 (principal values −4.32, −4.32 and −0.59).", "Static permittivity, with the ions free and the cell held: 403 in the plane of a and b and 4.95 along c, with a mean of 270. Of the 256 that the ions add to the mean, 256 comes from the vibration at 60 cm⁻¹ (kinetic energy 77% Ti and 23% Se). The polar vibrations' mean frequency, weighted by what each adds and taken over inverse squares, is 60 cm⁻¹.", "Optical vibrations at Γ, without the longitudinal shift, in cm⁻¹: 60* (×2), 145 (×2), 203, 325*. Those marked * are infrared-active. The lowest one's kinetic energy is 77% Ti and 23% Se, and the highest one's 77% Ti and 23% Se. With the field that a long polar wave brings, the highest frequency in any direction is 333 cm⁻¹."], "on_the_method": {"caveats": ["This tool's values are printed only as calculated, and are too unsure to count as results."]}}, "run_times": {"this_calculation": ["Our DFT code, PBE0 DFPT Γ-point phonons with their ground state (3 atoms, 576 k-points): 1.9 min on 32 vCPUs (AMD EPYC).", "Our DFT code, PBE0 single point (3 atoms, 144 k-points): 20 s on 16 vCPUs (Intel Xeon).", "Our DFT code, PBE0 DFPT permittivity and Born charges with their ground state (3 atoms, 144 k-points): 71 s on 16 vCPUs (Intel Xeon).", "Our DFT code, PBE0 DFPT permittivity and Born charges with their ground state (3 atoms, 576 k-points): 3.2 min on 32 vCPUs (Intel Xeon).", "Together these used 3.1 vCPU-hours."]}}